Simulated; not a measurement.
{"formula": "Bi4Se3S3", "space_group": "Pmc2_1", "property": "one free layer's structure and bands, and the energy to peel it off the crystal", "method": {"name": "r²SCAN+rVV10, with HSE06 for the gap that is marked so", "program": "dft", "known_error": "In our tests its exfoliation energies lay within the wide scatter of measurements for three crystals and 35% under the one measurement for a fourth, the gaps of 11 monolayers were on average a fifth narrower than tunnelling spectra give on a substrate (which itself narrows them), and the ionisation energies of three dichalcogenides were within 0.15 eV of the usual values on a substrate, so that with the narrow gaps their affinities came out 0.4 to 0.6 eV too large, while wide-gap BN's ionisation energy was 1.5 eV too small. Those tests were all without HSE06."}, "notes": ["Energies are for each Å² that the layer has in the crystal.", "X lies along the layer's a, and Y along its b.", "The layer is polar, so its ionisation energies and affinities are for its lower face and then its upper one, by the heights in its structure.", "The layer's other figures leave out spin–orbit coupling.", "The layer was relaxed with about 14 Å of vacuum between its images, keeping its symmetry, and wasn't tested for distortions or unstable vibrations. Its cell is converged to about 0.3% by its stress, with any steps made between relaxations in fixed cells.", "The space group and the ground state are the bulk crystal's, as are the sizes of the errors in the later notes, though their warnings about the method hold for the layer too.", "The remaining notes are on the crystal's structure and ground state.", "Without spin–orbit coupling, the gap in r²SCAN+rVV10 of a compound of Pb, Bi or Po can be far wider than the real one, as it is in PbTe and Bi₂Te₃.", "With spin–orbit coupling a gap in r²SCAN+rVV10 is usually too narrow, so it needn't be nearer the real one than the gap without."], "caution": "Some of these results are doubtful; see the notes after them.", "values": {"exfoliation_energy_meV_per_Å2": 30.3, "exfoliation_energy_meV_per_atom": 139, "exfoliation_energy_without_relaxing_the_layer_meV_per_Å2": 41.6, "layer_band_gap_eV": 1.56, "layer_gap_is_direct": null, "layer_least_direct_gap_eV": 1.6, "layer_least_direct_gap_at": "Y", "layer_band_gap_hse06_eV": 1.86, "layer_band_gap_with_spin_orbit_eV": 0.96, "layer_ionisation_energy_eV": [6.01, 5.92], "layer_electron_affinity_eV": [4.45, 4.36], "layer_step_in_vacuum_level_eV": 0.09, "layer_magnetic_order": "none", "layer_thickness_between_outermost_nuclei_Å": 6.25, "layer_strain_when_freed_percent": {"least": -12.2, "greatest": 0.0}, "layer_spacing_in_the_crystal_Å": 5.79, "shortest_contact_between_layers_Å": 3.39}, "structure": {"free_layer": {"layer_group_in_its_standard_setting": "pm11", "cell": {"a": 4.06, "b": 9.928, "gamma": 90.0}, "columns": ["element", "x", "y", "height_Å"], "atoms": [["Bi", 0.0, 0.7089, -2.042], ["Bi", 0.5, 0.3715, -0.954], ["Bi", 0.0, 0.0931, 0.747], ["Bi", 0.5, 0.7511, 1.899], ["Se", 0.5, 0.8949, -0.403], ["Se", 0.0, 0.5637, 0.248], ["Se", 0.0, 0.8965, 3.123], ["S", 0.5, 0.5726, -3.123], ["S", 0.0, 0.2039, -1.731], ["S", 0.5, 0.2588, 1.531]], "relaxed_in": "r²SCAN+rVV10"}, "bulk_crystal": {"cell": {"a": 4.062, "b": 11.312, "c": 11.572}, "sites": [["Bi", "2a", 0, 0.0877, 0], ["Bi", "2a", 0, 0.2911, 0.3265], ["Bi", "2b", 0.5, 0.2114, 0.6505], ["Bi", "2b", 0.5, 0.4215, 0.9702], ["Se", "2a", 0, 0.0469, 0.7099], ["Se", "2a", 0, 0.3846, 0.5433], ["Se", "2b", 0.5, 0.1177, 0.4337], ["S", "2a", 0, 0.3075, 0.8651], ["S", "2b", 0.5, 0.1991, 0.1063], ["S", "2b", 0.5, 0.4456, 0.2738]], "relaxed_in": "r²SCAN+rVV10", "starting_structure": "a calculated one from the Materials Project"}}, "ground_state": {"method": "r²SCAN+rVV10", "program": "dft", "energy_above_hull_meV_per_atom": 11, "magnetic_order": "none"}, "notes_on_the_results": {"notes": ["The layer changes its shape when it's freed, with atoms moving by up to 0.9 Å.", "The layer's gap comes out indirect, with its valence top at a point 0.3 of the way from Γ to X and its conduction bottom at Y, but by under 0.1 eV, too little for the method to settle.", "In HSE06, by the DFT code, at the same positions and without spin–orbit coupling or a dipole correction, the layer's gap is 1.86 eV, direct or nearly so. The crystal's gap in HSE06 is 1.68 eV.", "In the DFT code's r²SCAN+rVV10, with no dipole correction, the layer's gap is 0.96 eV with spin–orbit coupling and 1.56 eV without.", "The shortest contact between the crystal's layers is Bi–S, which may be partly a chemical bond, unlike those in the van der Waals crystals of our tests."]}, "run_times": {"this_property": ["r²SCAN+rVV10 single point, 4 runs: from 12 s (10 atoms, 8 k-points, cell with vacuum) to 32 s (20 atoms, 36 k-points) on 4 vCPUs (AMD EPYC), summing to 83 s.", "r²SCAN+rVV10 single point, 2 runs (20 atoms, 36 k-points): 12 to 21 s each on 16 vCPUs.", "r²SCAN+rVV10 relaxation in a fixed cell, 10 runs (10 atoms, 12 k-points, cell with vacuum): from 12 s (7 steps) to 21 s (9 steps) on 16 vCPUs, summing to 2.5 min.", "r²SCAN+rVV10 single point with band energies, 4 runs (10 atoms, cell with vacuum): from 14 s (12 k-points, bands at 50 k-points) to 21 s (12 k-points, bands at 54 k-points) on 16 vCPUs, summing to 77 s.", "r²SCAN+rVV10 single point with band energies (10 atoms, 12 k-points, bands at 10 k-points, cell with vacuum): 18 s on 4 vCPUs (AMD EPYC).", "HSE06 single point with band energies, 2 runs: 45 s (10 atoms, 18 k-points, bands at 5 k-points) and 68 s (20 atoms, 32 k-points, bands at 3 k-points) on 32 vCPUs (AMD EPYC).", "r²SCAN+rVV10+SOC single point with band energies, 2 runs (10 atoms, 8 k-points, cell with vacuum): 22 s (bands at 14 k-points) and 30 s (with a search for the band edges over many further k-points) on 16 vCPUs (AMD EPYC).", "Together these used 2.5 vCPU-hours."]}}